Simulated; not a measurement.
{"property": "core-level binding energies and their shifts (XPS)", "surface": "bare CoSi₂(111), ending in a Si–Co–Si trilayer", "species": "O (oxygen atom), adsorbed whole. It is bonded to 2 Si of the surface. Within the slab 3 Co–Si bonds opened and 4 Co–Si bonds formed.", "structure_from": "r²SCAN+rVV10 in our DFT code relaxed it, after a search with a learned potential. It's the lowest structure found in which the adsorbate stays whole, and its reactions, which may lead lower, weren't searched for. In that functional it lies at -5.88 eV from the clean slab and the free adsorbate.", "series": ["Core levels after adsorption of single atoms on bare CoSi₂(111), ending in a Si–Co–Si trilayer, changing the element", "Core levels after adsorption of OHx on bare CoSi₂(111), ending in a Si–Co–Si trilayer, changing the number of H", "Core levels after adsorption of O on bare silicides and aluminides, changing the compound"], "slab": "The slab was cut from the bulk crystal, with 3 Si–Co–Si trilayers. The lowest is held at the bulk's places. Here its cell has 54 Si, 27 Co and O in all, on 1.10 nm², which makes 0.91 of the added species per nm².", "definition": "A binding energy is the energy that takes one electron out of that atom's core shell, with the other electrons relaxed and the nuclei held, as in the main line of an X-ray photoelectron spectrum (XPS). It counts from the Fermi level. For a shift from a gas, the clean face's work function is added. A shift is this line less the other, so that a positive one is a higher binding energy. Its initial-state part is the change in the depth of the shell's Kohn–Sham level without a hole, and its final-state part is the rest, which is negative where the hole is better screened. Satellites, multiplets and vibrations are left out.", "method": "Plane-wave PAW DFT in VASP 6.6.1, in r²SCAN, RPBE and PBEsol, all on that one structure, with a cutoff of 450 eV, real-space projectors, Gaussian smearing of 0.15 eV, a shifted 3×3 mesh, and the Coulomb kernel cut off across the vacuum. The PAW files are Si_GW, Co and O. Each energy is the difference of two self-consistent total energies, with and without the hole (ΔSCF). The hole is spherical and has no spin, and the rest of the core is frozen. The runs have no spin. The electron goes to the Fermi level. Our own classical correction, for a charge and its mirror image with the calculated dipole, takes out the repulsion of the hole's periodic images. Charges are Bader's, from critic2, and count the hole's own. They're only a rough guide to a shift, since a hole makes its atom's basin swell, and the border between two atoms of one element moves easily. So a species' gain of Bader electrons overstates what the hole draws from the slab, most of all where its atom is bonded to the surface. A bond here is a distance within about 0.4 Å of the sum of two covalent radii.", "scale": "The calculation gives only differences, so each functional is made to match one measured line of each element, which no shift depends on: O 1s at 539.9 eV in H2O gas (as given by Ozaki et al., 2016); Si 2p3/2 at 107.1 eV in SiH4 gas (our estimate from the 107.3 eV that Ozaki et al., 2016 give for Si 2p, which we take for the doublet's centre); Co 2p3/2 at 778.06 eV from the Fermi level in CoTe₂ (as given by Shelke et al., 2025).", "known_errors": "Our lab check was on faces of metals, clean and with atoms or small molecules. r²SCAN missed 19 measured shifts of the substrate's own top atoms by 0.07 eV on average, or 20% of their mean size (RPBE by 0.06 eV and PBEsol by 0.06 eV), and by 0.1 at most, and had the right sign in 15 of the 15 of 0.2 eV or more. It missed 34 binding energies by 0.20 eV on average, or 0.05% (RPBE by 0.26 eV and PBEsol by 0.27 eV), and by 0.7 at most. In a change of those from one species or surface to another it missed by 0.29 eV, or 23% of the changes' mean size. That met our own marks. It had no case like this one, with such a species on this sort of substrate, so these values' errors may be larger. The scale of Co is set in a metallic crystal, and carries over to other materials less well. On such scales r²SCAN's binding energies of gases were off from measurements by -0.1 to +0.1 eV for Sn, -1.2 to -0.3 eV for Ti, -1.1 to -0.3 eV for Cr, +0.3 to +0.4 eV for Fe and +0.2 to +0.9 eV for Co (at most 0.3%), and no other element was tested. A distance between such a line and another element's has that error too, and shifts between like compounds should be surer. On the molecules by which we chose the PAW files, r²SCAN's shifts differed on average from those of all-electron PySCF, whose whole core relaxes, by 0.03 eV for O (2%; 8 molecules; 0.05 eV in the final-state part alone), 0.18 eV for Si (7%; 6 molecules; 0.11 eV in the final-state part alone) and 0.04 eV for Co (5%; 2 molecules; 0.17 eV in the final-state part alone). In tests on Al, Cu or Ru, a line moved by 0.02 eV on average and 0.07 at most with the holes twice as far apart, at the same coverage (6 holes, in PBEsol); by 0.01 eV on average and 0.02 at most with a finer k-mesh (6 holes, in PBEsol); by 0.04 eV on average and 0.14 at most with a cutoff of 600 eV and exact projectors (6 holes, in r²SCAN). At the top of a tall species the holes' distance moved one by 0.11 eV. No thicker slab of a metal was tested. No shift of a surface species from a free molecule was checked against measurements, and such a one also has the error of the face's vacuum level. The lines are for this coverage, and include the field of the species in the other cells. In three PBEsol tests outside metals, a quarter of the coverage moved a line by 0.14 to 0.37 eV, or 14 to 27% of the species' change to the vacuum level. A line also depends on its structure: bonds 0.02 Å shorter moved one molecule's Hf 4f by 0.22 eV.", "substrate": {"about": "Its own lines are of a hole in a supercell of 81 atoms of the bulk crystal, at the slab's calculated lattice. The scales' crystals have lattices of their own, so even a pure metal's line can differ a little from the one that sets its scale.", "binding_energy_eV": {"Co 2p3/2": {"r²SCAN": 778.54, "RPBE": 778.61, "PBEsol": 778.59}, "Si 2p3/2": {"r²SCAN": 99.39, "RPBE": 99.5, "PBEsol": 99.58}}, "clean_face's_work_function_eV": {"r²SCAN": 5.29, "RPBE": 5.06, "PBEsol": 5.2}, "work_function_with_the_species_in_r²SCAN_eV": 5.0}, "lines": [{"line": "O 1s", "atom": "O1", "which_is": "O, bonded to 2 Si of the surface", "atoms_like_it_with_itself": 1, "bond_lengths_ang": {"surface Si": [1.71, 1.75]}, "height_over_the_clean_face's_outermost_heavy_atom_ang": -0.4, "binding_energy_eV": {"r²SCAN": 530.27, "RPBE": 530.28, "PBEsol": 530.5}, "shifts": [{"from": "free H2O's O bonded to 2 H", "eV": {"r²SCAN": -4.33, "RPBE": -4.56, "PBEsol": -4.2}, "initial-state_part_in_r²SCAN_eV": 1.15, "final-state_part_in_r²SCAN_eV": -5.48}], "in_r²SCAN": {"bader_charge_without_and_with_the_hole_e": [-1.62, -1.02], "species'_gain_of_bader_electrons_with_the_hole": 0.4, "correction_for_the_hole's_images_already_included_eV": 0.0}}, {"line": "Si 2p3/2", "atom": "Si2", "which_is": "surface Si bonded to 3 Co and Si, and to O of the species", "atoms_like_it_with_itself": 1, "bond_lengths_ang": {"Co": [2.27, 2.31, 2.34], "Si": [2.53], "species O": [1.75]}, "height_over_the_clean_face's_outermost_heavy_atom_ang": -1.3, "binding_energy_eV": {"r²SCAN": 99.92, "RPBE": 99.99, "PBEsol": 100.06}, "shifts": [{"from": "the substrate's own line", "eV": {"r²SCAN": 0.53, "RPBE": 0.49, "PBEsol": 0.48}, "initial-state_part_in_r²SCAN_eV": 0.39, "final-state_part_in_r²SCAN_eV": 0.14}], "in_r²SCAN": {"bader_charge_without_and_with_the_hole_e": [1.16, 0.31], "correction_for_the_hole's_images_already_included_eV": 0.0}}, {"line": "Si 2p3/2", "atom": "Si3", "which_is": "surface Si bonded to 2 Co and Si, and to O of the species", "atoms_like_it_with_itself": 1, "bond_lengths_ang": {"Co": [2.21, 2.21], "Si": [2.56], "species O": [1.71]}, "height_over_the_clean_face's_outermost_heavy_atom_ang": 0.1, "binding_energy_eV": {"r²SCAN": 99.29, "RPBE": 99.37, "PBEsol": 99.51}, "shifts": [{"from": "the substrate's own line", "eV": {"r²SCAN": -0.1, "RPBE": -0.13, "PBEsol": -0.07}, "initial-state_part_in_r²SCAN_eV": 0.0, "final-state_part_in_r²SCAN_eV": -0.1}], "in_r²SCAN": {"bader_charge_without_and_with_the_hole_e": [1.15, 0.47], "correction_for_the_hole's_images_already_included_eV": 0.0}}], "agreement_of_the_functionals": {"shifts_whose_sign_they_agree_on": 2, "shifts_whose_sign_they_disagree_on": 0, "other_shifts_within_0.1_eV_of_zero_in_one_or_more": 1, "their_mean_span": "0.16 eV, or 10% of the shifts' mean size"}, "clean_face's_top_atoms'_binding_energies_in_r²SCAN_eV": ["Si bonded to 3 Co and 3 Si, 0.0 Å deep: 98.54", "Si bonded to 4 Co and 3 Si, 1.4 Å deep: 99.23", "Si bonded to 4 Co, 2.9 Å deep: 99.33"], "structure": {"about": "In Å, with z along the outward normal. The atoms with lines are numbered, and the rest of the species and the slab's nearest atoms follow.", "cell_ang": [[11.259, 0.0, 0.0], [-5.629, 9.75, 0.0], [0.0, 0.0, 18.0]], "atoms": ["O1 0.00 0.00 0.00", "Si2 -1.42 0.37 -0.94", "Si3 0.42 1.59 0.46", "Co -1.42 2.59 -0.23", "Co 2.34 2.46 -0.21", "Co -3.27 -0.72 -0.21", "Co -1.36 0.32 -3.25", "Si -3.26 1.47 0.39", "Si 0.49 3.61 -1.11", "Si -1.39 2.52 -2.52", "Si -3.27 -0.75 -2.52", "Si 2.49 0.45 -1.07", "Si -1.82 -2.03 0.67", "Si 0.47 -0.74 -2.78", "Si 0.44 -3.01 -1.05", "Co 2.29 -1.78 -1.75", "Si 2.74 -2.04 0.71"]}, "run_times": ["the ground state of a slab in VASP, in PBEsol and then RPBE and then r²SCAN (82 atoms): 899 s on 16 vCPUs (Intel Xeon).", "a core hole of a slab in VASP, in PBEsol and then RPBE and then r²SCAN, 3 runs (82 atoms): 946 to 1,187 s each on 16 vCPUs (AMD EPYC, Intel Xeon)."]}